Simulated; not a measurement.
{"title": "Diffusion of Zn through RuTi, by Ti vacancies", "series": ["Guests in RuTi, on the Ti site", "Zn in intermetallic compounds, on a host atom's site"], "method": "Plane-wave PAW DFT in our DFT code, in a neutral periodic cell of the ideal crystal, of fixed size, at 0 K, with no zero-point energy or spin–orbit coupling. The learned potential PET-OMat-S 1.0 proposed starting structures, and gives none of the values. r²SCAN relaxed them with quicker settings: a 2×2×2 k-mesh, a smearing of 0.2 eV, coarser grids, larger cores for a host's late metals, and plane waves that fade out around 390 eV. r²SCAN's energies are single points at those structures, on a 5×5×5 mesh (interpolated from a coarser one) with that cutoff at 450 eV and a search for lower electronic and magnetic states, and are extrapolated from a smearing of 0.1 eV to none. PBEsol, RPBE and optB86b-vdW gave single points on the coarse mesh, with spin only where r²SCAN has moments and with those structures stretched to each one's own lattice, and take r²SCAN's correction for the mesh.", "search": "The potential found 10 forms and tried 38 paths between them. r²SCAN then made 10 relaxations, screened the saddles that could matter by single points, and made 2 climbing-image elastic bands, from bent starts. No saddle's vibrations were calculated. The search allows one vacancy, within 5.6 Å of the guest, and at most one host atom on a wrong site, so it leaves out clusters of vacancies. This is diffusion through the perfect lattice, while in a real film grain boundaries are often much faster.", "definitions": "The migration barrier is the highest saddle of the lowest path found on which the guest can travel without end, over the defect's lowest form. The pair has to travel as a whole, so the vacancy must also get round the guest, or leave it and come back. A binding energy is positive where the two attract. The activation energies are the highest saddle over the lone guest on its site, with and without the cost of making the vacancy, and hold at low temperature while few guests are paired. But where a vacancy costs less than the binding energy, most guests on these sites are paired in equilibrium, so the one with equilibrium vacancies counts from the pair, and equals the migration barrier. Clusters aren't allowed for. A guest that prefers another sort of site has to pay that difference too. A removed host atom goes to a reservoir at either of two limits. Each is where the host meets that pure element (hexagonal close-packed Ru; hexagonal close-packed Ti) or, if that comes first, where the other element's vacancies cost nothing. Each method has its own limits, which are named as in r²SCAN. These are outer bounds, which ignore antisites, the host's other compounds and any that the guest would form. A relaxation volume is by how much the defect would swell a free crystal, and directions are on the conventional cell's three axes.", "known_errors": "Against measurements, the main method's activation energies with equilibrium vacancies, taken at a pure element's chemical potential or midway between the two and not at these records' narrower limits, were 51% off on average (2.25 eV, and at worst 101% too high, for Mo in MoSi₂) for 10 cases in TiC, ZrC, NbC, NiAl, MoSi₂, TiSi₂, CoSi₂ and TiN, and 9 were too high. That misses our mark for the values. The other functionals erred alike. The cell's size and the search's limits explain a part. The rest, which wasn't tested, is probably that real samples are off stoichiometry, and diffuse by clusters of defects or along boundaries. So diffusion in a real film may be many decades faster. The barrier wasn't checked apart from the other terms. In tests, a final mesh 1.6 times as dense moved 9 barriers by 0.01 eV on average (0.4% of their size, and 0.03 eV at most), and 21 vacancies' formation energies by 0.03 eV on average (1.4% of their size, and 0.13 eV at most). Cells of twice the size moved 14 barriers by 0.09 eV on average (3.0% of their size, and 0.39 eV at most), and 12 vacancies' formation energies by 0.07 eV on average (2.3% of their size, and 0.29 eV at most). VASP in our DFT code's place moved 7 barriers by 0.01 eV on average (0.3% of their size, and 0.02 eV at most), and 4 vacancies' formation energies by 0.01 eV on average (0.3% of their size, and 0.02 eV at most). The search can miss a lower path or form. Of 53 routes that a test searched again, twice as hard and with other potentials, 4 ended with a saddle or a resting form over 0.1 eV lower, and 2 with one that much higher, by up to 23% of the barrier. Binding energies are less sure in proportion. The denser mesh moved 7 of them by 0.03 eV on average (9% of their size, and 0.06 eV at most), and the larger cells moved 10 by 0.04 eV (10%, and 0.14 eV at most).", "doubts": ["Some of these results are doubtful; see the notes after them."], "host": {"name": "RuTi", "structure": "CsCl type", "space_group": "Pm-3m (221)", "r²SCAN lattice constants, Å": [3.066, 3.066, 3.066], "r²SCAN bulk modulus, GPa": 229, "supercell": "108 sites, at least 13.01 Å from their images", "formation energy, eV per atom": {"r²SCAN": -0.85, "PBEsol": -0.75, "RPBE": -0.74, "optB86b-vdW": -0.76}, "r²SCAN mean Bader charges, e": {"Ru": -1.45, "Ti": 1.45}, "r²SCAN chemical potentials, in eV from the pure elements'": {"Ru-rich": {"Ru": 0.0, "Ti": -1.7}, "Ti-rich": {"Ru": -1.7, "Ti": 0.0}}}, "values": {"migration barrier, eV": {"r²SCAN": 2.68, "PBEsol": 2.69, "RPBE": 2.47, "optB86b-vdW": 2.62}, "vacancy's formation energy, eV": {"against pure Ti": {"r²SCAN": 3.86, "PBEsol": 3.66, "RPBE": 3.38, "optB86b-vdW": 3.44}, "Ru-rich": {"r²SCAN": 2.16, "PBEsol": 2.15, "RPBE": 1.9, "optB86b-vdW": 1.91}, "Ti-rich": {"r²SCAN": 3.86, "PBEsol": 3.66, "RPBE": 3.38, "optB86b-vdW": 3.44}}, "activation energy with equilibrium vacancies, eV": {"Ru-rich": {"r²SCAN": 5.09, "PBEsol": 5.21, "RPBE": 4.65, "optB86b-vdW": 4.88}, "Ti-rich": {"r²SCAN": 6.79, "PBEsol": 6.72, "RPBE": 6.13, "optB86b-vdW": 6.41}}, "binding energy of the lowest pair, eV": {"r²SCAN": -0.25, "PBEsol": -0.37, "RPBE": -0.28, "optB86b-vdW": -0.36}, "activation energy at a fixed concentration of vacancies, eV": {"r²SCAN": 2.93, "PBEsol": 3.06, "RPBE": 2.75, "optB86b-vdW": 2.97}, "r²SCAN binding energy of a pair 5.31 Å apart, eV": -0.27, "the path's highest hop that moves the guest": {"in which": "the guest moves 2.99 Å", "its top over the lowest pair, eV": {"r²SCAN": 1.98, "PBEsol": 2.07, "RPBE": 1.83, "optB86b-vdW": 1.97}}, "directions": "That barrier is for travel in all three dimensions.", "agreement": "r²SCAN, PBEsol, RPBE and optB86b-vdW put the migration barrier from 2.47 to 2.69 eV, a spread of 8% of r²SCAN's value."}, "rates": {"about": "Each is log₁₀ of a rate in s⁻¹, as ν exp(−E/kT) with that functional's energy. ν is 5.7 THz, the frequency in a sine-shaped well of the limiting hop's r²SCAN height, length and mass. That leaves out the entropy and the number of equivalent hops, which can add two or more decades, and an error of 0.1 eV is 0.75 decades at 400 °C.", "one pair's passages over the highest saddle": {"100 °C": {"r²SCAN": -23.4, "PBEsol": -23.5, "RPBE": -20.5, "optB86b-vdW": -22.6}, "400 °C": {"r²SCAN": -7.3, "PBEsol": -7.4, "RPBE": -5.7, "optB86b-vdW": -6.8}, "800 °C": {"r²SCAN": 0.2, "PBEsol": 0.1, "RPBE": 1.2, "optB86b-vdW": 0.5}}}, "the lowest form, in r²SCAN": {"form": "The guest is on a site of Ti, 0.01 Å from its centre. Empty site: Ti (4.3 Å from the guest).", "guest's nearest atoms' distances, Å": {"Ru": [2.68, 2.68, 2.69, 2.69, 2.69, 2.69, 2.7, 2.7], "Ti": [2.98, 2.98, 2.99, 3.0, 3.0, 3.0]}, "guest's Bader charge, e": 0.16, "guest's Bader volume, Å³": 11.8, "guest's moment, μB": 0.0, "relaxation volume, Å³": -8.3, "atoms around the guest (x y z from it, Å)": "Ru 1.54 1.57 1.54; Ru 1.54 -1.57 1.54; Ru 1.56 -1.55 -1.56; Ru 1.56 1.55 -1.56; Ru -1.56 -1.55 1.56; Ru -1.56 1.55 1.56; Ru -1.56 -1.55 -1.56; Ru -1.56 1.55 -1.56; Ti 0.01 -2.98 0.01; Ti 0.01 2.98 0.01; Ti 2.99 0.00 0.09; Ti 0.09 0.00 3.00; Ti -3.00 0.00 0.00; Ti 0.00 0.00 -3.00"}, "the highest saddle, in r²SCAN": {"on a hop in which": "an atom of Ti moves 2.87 Å", "that atom's nearest atoms' distances, Å": {"Ru": [2.35, 2.35, 2.38, 2.38]}, "guest's nearest atoms' distances, Å": {"Ru": [2.68, 2.68, 2.68, 2.68, 2.71, 2.71, 2.71, 2.71], "Ti": [2.97, 3.01, 3.02, 3.02, 3.03, 3.38]}, "guest's Bader charge, e": 0.17, "guest's Bader volume, Å³": 12.1, "guest's moment, μB": 0.0, "relaxation volume, Å³": -2.6, "atoms around the guest (x y z from it, Å)": "Ru 1.52 1.57 -1.55; Ru 1.52 -1.57 -1.55; Ru 1.39 1.69 1.54; Ru 1.39 -1.69 1.54; Ru -1.59 -1.55 -1.55; Ru -1.59 1.55 -1.55; Ru -1.59 -1.55 1.56; Ru -1.59 1.55 1.56; Ti 0.00 0.00 -2.97; Ti 0.04 0.00 3.01; Ti -3.02 0.00 0.00; Ti -0.05 -3.02 -0.02; Ti -0.05 3.03 -0.02; Ti 3.02 0.00 1.52"}, "path": {"about": "Energies here are r²SCAN's with the quicker settings, over form A, which is the lowest with the final ones. These hops can be repeated without end, and each round advances the guest by 2.17 Å along [1 0 -1] on average.", "forms": {"A": {"energy, eV": 0.0, "form": "The guest is on a site of Ti, 0.01 Å from its centre. Empty site: Ti (4.3 Å from the guest)."}, "B": {"energy, eV": 0.12, "form": "The guest is on a site of Ti, 0.04 Å from its centre. Empty site: Ti (3.0 Å from the guest)."}}, "hops": [{"from": "A", "to": "B", "in which": "an atom of Ti moves 2.87 Å", "top, eV": 2.68}, {"from": "B", "to": "B", "in which": "the guest moves 2.99 Å", "top, eV": 1.96}, {"from": "B", "to": "A", "in which": "an atom of Ti moves 2.87 Å", "top, eV": 2.68}]}, "notes_on_the_results": {"doubts": ["In r²SCAN the guest and a vacancy on the Ti sites still repel by 0.27 eV when 5.31 Å apart. If that comes from the cell's size, that site's solution, binding and activation energies are off by up to as much.", "A host atom's hop limits the path, and atoms can take wrong sites well under its top. Cycles with two host atoms on wrong sites weren't tried, so the barrier is an upper bound."]}, "run_times": ["r²SCAN relaxation of the perfect supercell, in our DFT code (108 atoms): 68 s on 16 vCPUs (AMD EPYC).", "r²SCAN single points at the full cutoff, on the fine mesh with a search for lower electronic states, and on the coarse mesh, in our DFT code, 2 runs (107 to 108 atoms): 961 to 984 s each on 16 vCPUs (AMD EPYC).", "single points in PBEsol, RPBE, optB86b-vdW, in our DFT code, 2 runs (107 to 108 atoms): 192 to 217 s each on 8 vCPUs (AMD EPYC).", "relaxations of a reference crystal or molecule in each functional, in our DFT code, 8 runs (2 atoms): 6 to 14 s each on 8 vCPUs (AMD EPYC).", "a search for forms and paths with the learned potential PET-OMat-S 1.0, which only proposes structures (107 atoms): 425 s on 8 vCPUs (AMD EPYC).", "a stretch of the search for the lowest path, which is many r²SCAN relaxations and elastic bands, in our DFT code (107 atoms): 81 s on one H100.", "r²SCAN single points at the full cutoff, on the fine mesh with a search for lower electronic states, and on the coarse mesh, in our DFT code, 5 runs (107 to 108 atoms): 40 to 45 s each on one H100.", "single points in PBEsol, RPBE, optB86b-vdW, in our DFT code, 2 runs (107 to 108 atoms): 12 to 26 s each on one H100.", "a search for single sites' forms with the learned potential PET-OMat-S 1.0, which only proposes structures, 2 runs (107 to 108 atoms): 36 to 243 s each on 4 vCPUs (AMD EPYC).", "r²SCAN relaxations of one site, in our DFT code, 2 runs (107 to 108 atoms): 128 to 157 s each on 8 vCPUs (AMD EPYC, AMD EPYC 9755)."]}